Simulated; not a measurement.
{"formula": "TaCl3", "space_group": "C2/m", "property": "a calculation that gave no result", "of": "the cohesive energy", "method": {"name": "diffusion Monte Carlo on cohesion, starting from the crystal as relaxed in r²SCAN+rVV10", "program": "Quantum ESPRESSO 7.5", "in_general": "Fixed-node diffusion Monte Carlo on LDA's orbitals with ccECP pseudopotentials, extrapolated from two supercells and two time steps, without vibrations or spin–orbit coupling. In our tests this set-up missed twelve simple crystals' measurements without zero-point energy (Goldzak et al., 2022) by 0.05 eV per atom on average and 0.12 at most. r²SCAN's average was 0.06. This set-up missed some compounds of Ti or later groups' metals by up to 0.8. Quantum ESPRESSO gives the crystal's orbitals and size corrections, and QMCPACK its energy. The free atoms are QMCPACK's on PySCF's orbitals, or PySCF's alone for H, Li, Be, Na and Mg. Our own scripts extrapolate the energies.", "caveats": ["We have no measured structure of TaCl₃. This layered one is hypothetical, and may not be the solid that was measured."]}, "notes": ["Its times may leave out other runs that it had begun."], "structure": {"cell": {"a": 6.142, "b": 9.821, "c": 6.362, "beta": 106.49}, "sites": [["Ta", "4g", 0, 0.1328, 0], ["Cl", "4i", 0.2571, 0, 0.2802], ["Cl", "8j", 0.2377, 0.3311, 0.2212]], "relaxed_in": "r²SCAN+rVV10", "starting_structure": "a calculated one from the Alexandria database"}, "notes_on_the_results": {"notes": ["The calculation failed on TaCl₃ in C2/m. It has almost no gap in LDA, whose orbitals this tool takes, and the tool is set up only for a clear one."]}, "run_times": {"this_calculation": ["Quantum ESPRESSO, LDA ground states without and with the KZK finite-size correction (8 atoms, 4×4×4 k-mesh, 420 Ry cutoff): 12 min on 16 vCPUs (AMD EPYC)."]}}